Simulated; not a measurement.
{"material": "amorphous Ge₈₄Pb₁₆ oxide", "nominal_atomic_percent": {"Ge": 29.58, "O": 64.79, "Pb": 5.63}, "how_its_cells_were_made": "The learned potential PET-MAD-S 1.6 cooled 6 melts of about 100 atoms (starting temperature 3100 to 3700 K) at 69 to 80 K/ps, with its pressure corrected to DFT's, to 45% of their starting temperature, and then to 300 K in a few ps. VASP, in r²SCAN+rVV10 without spin, then relaxed each glass's atoms and volume at 0 K. Springs kept the hot anions from pairing. So fast a quench leaves more disorder than a real glass has, and the composition may really crystallise or unmix.", "cell": "Number 5 of 6. One cell's values scatter about the glass's.", "atoms_in_the_cell": {"Ge": 30, "O": 65, "Pb": 5}, "structure": {"method": "A learned potential's quench, last relaxed in r²SCAN+rVV10 by our DFT code.", "cubic_cell_side_angstrom": 11.662, "positions_angstrom": {"Ge": [[0.69, 5.0, 7.04], [7.52, 0.25, 3.82], [2.99, 5.65, 9.23], [1.47, 0.32, 1.09], [6.71, 3.03, 5.39], [11.58, 7.82, 6.03], [1.51, 5.68, 0.32], [10.86, 7.34, 1.73], [7.02, 1.58, 8.29], [7.05, 5.92, 6.42], [7.11, 8.83, 10.59], [11.33, 2.2, 2.86], [10.05, 9.87, 11.54], [7.81, 5.81, 9.48], [2.55, 9.13, 5.4], [1.29, 11.33, 7.37], [3.66, 9.8, 1.02], [4.75, 10.76, 3.67], [2.4, 3.17, 2.1], [2.69, 11.48, 10.14], [8.92, 1.0, 1.18], [7.88, 2.99, 10.61], [10.21, 5.14, 11.15], [11.0, 9.33, 8.58], [0.3, 2.49, 6.2], [8.69, 8.6, 6.75], [4.12, 2.26, 3.88], [9.1, 1.2, 6.16], [6.37, 10.34, 7.97], [4.56, 7.74, 7.39]], "O": [[6.3, 2.69, 7.13], [2.64, 6.39, 10.8], [3.84, 9.38, 4.28], [10.65, 1.4, 6.89], [1.53, 3.84, 6.02], [8.6, 2.39, 9.07], [3.48, 8.13, 1.35], [9.56, 5.9, 9.69], [3.52, 4.02, 9.3], [1.15, 0.02, 11.04], [2.18, 10.54, 1.76], [8.58, 8.95, 11.52], [4.04, 0.55, 4.29], [11.32, 10.93, 7.94], [4.31, 6.69, 8.76], [7.31, 9.62, 6.64], [7.24, 4.67, 10.71], [6.69, 1.79, 4.0], [4.89, 10.68, 1.94], [6.4, 10.65, 4.25], [4.93, 9.33, 7.94], [2.68, 4.64, 1.1], [9.64, 3.49, 11.14], [4.86, 3.15, 5.17], [0.29, 4.94, 10.96], [2.36, 2.59, 3.79], [1.48, 1.39, 7.08], [7.09, 7.39, 9.54], [2.33, 10.7, 8.61], [0.43, 8.31, 7.66], [10.86, 9.12, 1.24], [2.43, 1.78, 0.94], [9.69, 2.16, 2.25], [1.59, 5.88, 8.22], [6.96, 4.78, 5.13], [9.83, 6.22, 0.83], [8.17, 0.46, 7.45], [8.49, 2.73, 5.67], [6.32, 2.25, 9.82], [7.28, 5.14, 7.97], [0.85, 6.84, 1.4], [3.38, 1.35, 9.74], [10.17, 8.91, 5.77], [10.47, 7.67, 3.35], [3.03, 7.92, 6.54], [4.3, 2.98, 2.29], [0.57, 3.46, 2.08], [7.69, 1.87, 0.31], [9.86, 11.63, 0.05], [5.78, 8.64, 11.66], [11.27, 2.16, 4.6], [1.05, 8.39, 4.79], [8.98, 0.04, 4.81], [8.13, 11.5, 2.23], [11.42, 6.1, 6.05], [7.15, 10.22, 9.54], [5.65, 6.96, 6.3], [0.18, 0.59, 2.24], [9.36, 8.79, 8.36], [3.73, 10.42, 11.03], [8.44, 6.97, 6.24], [11.28, 3.69, 7.58], [1.84, 10.66, 5.86], [11.19, 9.4, 10.29], [5.72, 0.29, 8.0]], "Pb": [[3.85, 2.39, 7.55], [10.82, 2.05, 9.27], [4.88, 6.74, 0.55], [4.44, 2.76, 11.14], [10.91, 9.88, 3.58]]}}, "density": {"method": "The volume that VASP's r²SCAN+rVV10 gave after the learned potential's quench.", "known_error": "It was 4% from the measured density (root mean square) in 45 oxide glasses and dense films.", "g_per_cm3": 4.45}, "thermal_conductivity": {"method": "Calculated by the harmonic theory of Allen and Feldman, in r²SCAN+rVV10 without spin, by our plane-wave PAW DFT code. That relaxed the cell's atoms again at its volume, to 0.003 eV/Å, and found its force constants by perturbation theory, at 500 eV and Γ. They were interpolated to 4×4×4 wavevectors, with the long-ranged forces of the Born charges. A mode's diffusivity sums its couplings to the others by the heat flux, and we gave that sum's delta function a Gaussian's standard deviation of 1.1 meV, which is four spacings of the lower half of the modes. The modes have Bose–Einstein statistics, and the structure is frozen at every temperature. Anharmonicity, the long free paths of sound waves, any electrons' heat and a film's interfaces are left out.", "known_error": "It usually reads low, and it failed its check on films. For about 55 bulk oxide glasses at room temperature, it gave a median 0.8 of the measured value, and 0.65 to 1.1 for eight in ten. About a quarter of those were measured as diffusivities, which we multiplied by our own heat capacities. For 19 oxide and nitride films the median was 0.8 too, but that range was 0.5 to 1.6, and it predicted the changes between one laboratory's films no better than assuming none. In–Zn and In–Ga–Zn oxides read 0.45 to 0.75, and no oxide of Hf or Zr could be checked. Other temperatures are nearly unchecked, and the cold values can be much lower still, as Si₃N₄'s was at 100 K.", "at_300_k_w_per_m_k": 0.48, "along_x_y_and_z_at_300_k_w_per_m_k": [0.483, 0.503, 0.454], "by_temperature_w_per_m_k": {"100 K": 0.299, "150 K": 0.373, "200 K": 0.421, "250 K": 0.455, "300 K": 0.48, "400 K": 0.514, "500 K": 0.535, "600 K": 0.548}}, "dielectric_response": {"method": "Perturbation theory in r²SCAN+rVV10 by our DFT code, on a shifted 2×2×2 mesh, with the ions' part from the harmonic modes at Γ. One soft mode can dominate that part in a cell.", "known_error": "These weren't themselves checked against measurements. In 356 oxide cells both constants were a median 2% above those of a method in VASP, whose static constant erred by about 25% against measured oxides. That one was 1.6 to 1.8 times too high for five of nine films with much La or Zr, and only 0.4 to 0.6 of the four highest measured constants, those of Nb₂O₅, SrTa₂O₆, LaLuO₃ and a bismuth borate.", "electronic_dielectric_constant": 2.97, "static_dielectric_constant": 7.68, "mean_born_charges_e": {"Ge": 3.35, "O": -1.76, "Pb": 2.83}}, "run_times": ["r²SCAN+rVV10 relaxation, perturbation theory with a field and Allen–Feldman sums in our DFT code (100 atoms): 733 s on 16 vCPUs (AMD EPYC)."]}